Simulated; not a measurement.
{"formula": "Ca2Pt6Si", "space_group": "C2/m", "property": "band gap", "method": {"name": "HSE06, without phonons or spin–orbit coupling", "program": "dft", "known_error": "In our tests HSE06 closed several narrow gaps, of up to 0.3 eV, and an optical one of 0.75 eV. A zero can also be false where the real crystal has a lower symmetry."}, "structure": {"cell": {"a": 9.602, "b": 5.56, "c": 6.137, "beta": 104.53}, "sites": [["Ca", "4i", 0.3566, 0, 0.1424], ["Pt", "4i", 0.1162, 0, 0.6951], ["Pt", "8j", 0.1357, 0.255, 0.3042], ["Si", "2a", 0, 0, 0]], "relaxed_in": "r²SCAN", "starting_structure": "a calculated one from the Alexandria database"}, "values": {"band_gap_eV": 0.0, "band_gap_with_spin_orbit_eV": null}, "ground_state": {"method": "r²SCAN", "program": "dft", "energy_above_hull_meV_per_atom": 31, "band_gap_eV": 0.0, "band_gap_with_spin_orbit_eV": 0.0, "magnetic_order": "none"}, "notes_on_the_results": {"notes": ["HSE06 with spin–orbit coupling wasn't run, since so plain a metal would have no gap with it either."]}, "run_times": {"this_property": ["HSE06 single point with band energies (9 atoms, 100 k-points, bands at 7 k-points): 34 s on 16 vCPUs (AMD EPYC)."]}}